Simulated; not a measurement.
{"formula": "Cr3NiP2", "space_group": "Pmc2_1", "property": "magnetic ground state among collinear orders", "method": {"name": "r²SCAN", "program": "dft", "known_error": "On metals of V to Ni other than oxides and halides in our tests, it told rightly whether a magnet has a net moment or is an antiferromagnet in 82 of 96, made strong magnets' net moments 14% too large on average, and gave moments to 13 of 22 that have no magnetic order. Its competing phases and elements may have used any of our builds. Put on one zero, their energies agreed within 0.13 meV per atom in nine of ten, but about one magnetic run in fifty ended in another state."}, "notes": ["The moments are spins alone, and a site's is that within a sphere whose radius is about 0.4 of its atom's shortest bond.", "A label such as Cr1 counts that element's sites, in the structure's order.", "The polarisation is averaged over about 0.1 eV.", "Moments that are too large can reverse the polarisation's sign, as they do in iron.", "r²SCAN puts the magnetic metals Cr, Fe and Co too low in energy beside many of their compounds, so one that has been made can seem unstable, most of all where that element is among its competing phases.", "In our tests r²SCAN made most magnetic metals' net moments too large, a few by over half. A weak moment can be several times too large, and even a large one may not be real.", "r²SCAN's large moments on Cr made several metals' volumes over 5% too large in our tests."], "caution": "Some of these results are doubtful; see the notes after them.", "values": {"magnetic_order": "ferrimagnetic", "kind_of_order_is_decided_in_this_method": false, "net_moment_μB_per_formula_unit": 1.38, "magnetisation_T": 0.22, "site_moments_μB": {"Cr1": [2.86, 2.79], "Cr2": [-1.59, -1.72], "Cr3": [2.82, -2.59], "Ni": [0.18, 0.08], "P2": [0.02, -0.06]}, "spin_polarisation_at_fermi_level_percent": 30, "list_of_orders": [{"order": "the ground state's order (spins opposed in half of the Cr2–Cr3 pairs at 2.75 Å, all of the Cr1–Cr2 pairs at 2.79 Å and half of the Cr2–Cr3 pairs at 2.82 Å)", "energy_meV_per_magnetic_atom": -17.8}, {"order": "spins opposed in none of the Cr2–Cr3 pairs at 2.75 Å, all of the Cr1–Cr2 pairs at 2.79 Å and all of the Cr2–Cr3 pairs at 2.82 Å", "energy_meV_per_magnetic_atom": -6.5}, {"order": "spins opposed in all of the Cr2–Cr3 pairs at 2.75 Å, all of the Cr1–Cr2 pairs at 2.79 Å and none of the Cr2–Cr3 pairs at 2.82 Å", "energy_meV_per_magnetic_atom": -3.6}, {"order": "spins opposed in all of the Cr2–Cr3 pairs at 2.75 Å, all of the Cr1–Cr2 pairs at 2.79 Å and all of the Cr2–Cr3 pairs at 2.82 Å", "energy_meV_per_magnetic_atom": 0}]}, "structure": {"cell": {"a": 3.569, "b": 6.893, "c": 5.988}, "sites": [["Cr", "2a", 0, 0.0841, 0], ["Cr", "2a", 0, 0.3046, 0.3943], ["Cr", "2b", 0.5, 0.4225, 0.0663], ["Ni", "2b", 0.5, 0.1827, 0.6792], ["P", "2a", 0, 0.3798, 0.7699], ["P", "2b", 0.5, 0.1186, 0.2937]], "relaxed_in": "r²SCAN", "starting_structure": "a guess, made by putting other elements into another crystal's structure, and relaxing or resizing it with learned potentials"}, "ground_state": {"method": "r²SCAN", "program": "dft", "energy_above_hull_meV_per_atom": 34}, "notes_on_the_results": {"notes": ["By their coarse meshes of k-points, the list's energies can be several meV off.", "The magnetic order is undecided, since the lowest states are too close to rank with confidence. One of them has a net moment of 0.2 μB per formula unit, and the values are for another. Spins are opposed in all of the Cr1–Cr2 pairs at 2.75 Å and in half of the Cr2–Cr3 pairs at 2.78 Å.", "This is the lowest state found from 47 collinear starts. The list's distances and energies, per Cr, are from rougher runs with fewer k-points, on the structure relaxed from parallel spins. With the two compared states relaxed and with the full k-points, this state lies 31 meV per Cr below the state that parallel spins led to. Some spins of a parallel start turned over by themselves, so there is no relaxed parallel state to compare with. The list leaves out further states, from −3.3 up.", "By our own fit to the orders' energies, the couplings compete. So a non-collinear order, which this search leaves out, is likely to be lower.", "In its magnetic order, a distortion shifts atoms by up to 0.03 Å, which is averaged out in the structure that is given."]}}